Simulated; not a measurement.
{"formula": "KCuZrS3", "space_group": "Cmcm", "property": "band gap", "method": {"name": "HSE06, without phonons or spin–orbit coupling, but for the values that name the coupling", "program": "dft", "known_error": "In our tests on nine compounds of Cu with an early transition metal, HSE06 was usually too wide, by 0.3 eV on average, and in two such oxides of Ag it was within 0.25."}, "notes": ["Coordinates of k are in the reciprocal axes of the conventional cell."], "values": {"band_gap_eV": 1.49, "gap_type": "indirect, but nearly direct", "valence_top_at": "Γ", "conduction_bottom_at": "zone-boundary point k = (0, 1, 0)", "least_direct_gap_eV": 1.51, "least_direct_gap_at": "Γ", "band_gap_with_spin_orbit_eV": 1.49}, "measured": ["The measured optical gap is 1.4 eV, at an unstated temperature, by diffuse reflectance, on a powder, taken here to be of the form with space group Cmcm (Tassanov et al., Chemistry of Materials, 2026).", "A measured optical gap includes the effect of vibrations, which usually narrow it, by as much as 1 eV in the widest gaps. The exciton's binding lowers it too, and only some calculations include that. It can lie above a calculated one where the gap is indirect or forbidden, or where it is read from a Tauc plot, which depends on the kind of transition that is assumed.", "Measured: band gap 1.4 eV (powder, diffuse reflectance)."], "structure": {"cell": {"a": 3.753, "b": 14.108, "c": 9.807}, "sites": [["K", "4c", 0, 0.2557, 0.25], ["Cu", "4c", 0, 0.5342, 0.25], ["Zr", "4a", 0, 0, 0], ["S", "4c", 0, 0.9368, 0.25], ["S", "8f", 0, 0.379, 0.5544]], "relaxed_in": "r²SCAN", "starting_structure": "a calculated one from the Materials Project"}, "ground_state": {"method": "r²SCAN", "program": "dft", "energy_above_hull_meV_per_atom": 0, "band_gap_eV": 0.85, "magnetic_order": "none"}, "notes_on_the_results": {"notes": ["Spin–orbit coupling doesn't change the gap in r²SCAN on this structure, and so is taken not to change HSE06's."]}, "run_times": {"this_property": ["HSE06 single point with band energies (12 atoms, 81 k-points, bands at 5 k-points): 31 s on 16 vCPUs (AMD EPYC).", "r²SCAN+SOC single point with band energies (12 atoms, 81 k-points, with a search for the band edges over many further k-points): 15 s on 16 vCPUs (AMD EPYC).", "Together these used 12 vCPU-minutes.", "Of these, the runs added for a study of the band edges with spin–orbit coupling (methods run: r²SCAN+SOC) used 4.0 vCPU-minutes.", "A calculation may also rest on runs that weren't added for it."]}}